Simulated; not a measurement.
{"film": "TiSi2", "face": "C54-TiSi₂(131)", "precursor": "Ti(CH3)2Cp2", "co_reactants": ["SiHCl3", "H2"], "abbreviations": {"CpH": "cyclopentadiene, C5H6", "Cp": "cyclopentadienyl, C5H5"}, "about": "A calculated cycle of thermal atomic layer deposition (ALD), in growth on one face of the film itself, so it says nothing of nucleation on another material. Its values are calculated, and use a measurement only where they say so. The precursor and the process may never have been tried, and volatility wasn't calculated. * marks an adsorbed species, (g) a gas and (s) a solid. Formulas show which atoms are joined, and no multiple bonds.", "caveat": "In rev-vdW-DF2's tests of this slab with Cl, CO and an adatom, a finer k-mesh than the energies' moved an energy of adsorption by up to 0.01 eV (0.8%), a wider cell (where the site was the same) by 0.008 eV (0.5%), and more held layers by 0.01 eV (0.7%), where the percentages are of those energies' mean size. By rev-vdW-DF2's static energies this ending would take up more Si even at the film's Si-poor limit, so a lone fragment here binds to a face that would probably be partly covered. The film is taken to be this form of the crystal, though it may grow in another, or be amorphous.", "series": ["Thermal ALD on C54-TiSi₂(131) with SiHCl3 and then H2, in which the metal's precursor changes", "Thermal ALD on C54-TiSi₂(131) from Ti(CH3)2Cp2, in which the co-reactant changes", "Thermal ALD from Ti(CH3)2Cp2 and SiHCl3 and then H2, in which the film or its face changes"], "conditions": "Ti(CH3)2Cp2 at 10 Pa for 2 s, then SiHCl3 at 100 Pa for 10 s, then H2 at 100 Pa for 10 s, each followed by 5 s in vacuum.", "method": {"slab": "The slab was cut from the crystal at rev-vdW-DF2's lattice (a = 4.805, b = 8.267, c = 8.541 Å), and is 7.5 Å thick, with its lowest 50% of atoms held and Si and Ti outermost. In rev-vdW-DF2 its surface energy is 10% above that of the lowest face that was tried, (111), at chemical potentials midway between those of the film's equilibria with its two neighbouring solids.", "dft": "Plane-wave PAW DFT in our DFT code. Each adsorbed fragment and each step was calculated alone on a slab about 11 to 14 Å wide. Learned potentials proposed poses and paths, and rev-vdW-DF2 gave the structures and the adsorbates' harmonic vibrations. r²SCAN+rVV10, optB88-vdW and RPBE are single points on those. optB88-vdW is close kin to rev-vdW-DF2, so their agreement shows little. RPBE has no dispersion, and can leave a molecule unbound on those structures, which acts as a false barrier to its landing, so its kinetics means little for bulky precursors.", "network": "The steps were listed by rule: the loss of each ligand, the scissions of small fragments, chosen transfers of H and of ligands, and the ways to volatile products. A step outside that list may be faster. A metal complex or silane that any of our cycles doses is taken only in the pose in which it lands, even where a step makes it on the face. Some have a form that is lower by 0.2 to about 2 eV, so such a step can be far too slow. A larger ligand breaks down only by the one or two routes that a rough search with the learned potential PET-MAD found easiest, and takes H in one order. That choice matters: for one Ru precursor, adding other cycles' carbon fragments cut the growth 7 to 600 times, and the precursor's own deposition thousands of times.", "rates": "Harmonic transition-state theory, on the adsorbates' own modes less a saddle's lowest, with those under 50 cm⁻¹ raised to that, and ideal gases with their full entropy. There's no tunnelling, and equivalent paths count once. Diffusion and a molecule's landing in its adsorbed state are assumed to have no barrier. An atom joins or leaves a solid, with no barrier, as a bare adatom. On a flat face a lone one usually lies well above the solid, so the last ligand may leave more easily at a real step or island. A metal atom can also do so with one of the face's O, as at a kink, and in a further run with one halogen. Either can give etching, which may or may not be real. Where DFT's layers of a compound film's own elements, or of Al or Zn, gather into islands, atoms also pass straight between those and the solids, which can speed etching as well as growth, though a step's values are a lone adatom's. Other atoms first have to leave theirs.", "simulation": "Our own mean-field rate equations, with 15 sites a nm² and nothing fitted to measurements, ran from the clean face for up to 100 cycles. Residues can go on building up for thousands, so even a growth that isn't marked as still changing may later fall, or stop. By-products never return, one with a metal, Si or B but no C or H leaves no faster than its vapour pressure in that functional allows (where it isn't also a reactant, and the calculated solids and 100 Pa of O2 can make it up; RPBE's is often many powers of ten above the others', and can give false etching), and the face keeps its structure. In a cycle, residues stay on top and block the face, and a solid that their chemical potentials favour is only noted. The precursor was also run by itself, on the steps that all its cycles on this face share, and once more with its metal's carbides, nitrides, oxides and phosphides free to grow and one atomic layer of the film within reach. Any carbon of its own can also become graphite, with no barrier, in a third such run, and in no other. In those three its own O, and its N except on a nitride, are crowded as its other fragments are. No other solid has a surface of its own, so the model can miss the growth of an oxide that ends a real window. The cycles ended sooner only where they repeated exactly, or were very slow to integrate. Any others are marked as still changing if their deposit varied by over 5% plus 0.005 atoms a nm² in the last 30, unless they swing. A swing's mean can depend on the time steps. The metal and each calculated compound of the film's two elements can grow, with no barrier to nucleation or to mixing, though a bare metal atom reaches a compound only through its pure solid, and one atomic layer of the earlier film can react in each cycle, or in the whole of a reactant's run by itself. Many windows rest on that depth. Si or B that nothing takes up stays adsorbed, so its dose limits itself by assumption. Bare foreign adatoms that are under 1e-20 a site name no solid, unless the face also holds islands of them, or bare carbon chains.", "crowding": "A fragment's binding weakens as in DFT's layers of it, or of one with the same two or more atoms other than H, and steeply beyond the densest, which a small cell can make too sharp for a large ligand. Any other, and NH3, is raised by the layer's spreading pressure times its van der Waals footprint, and if it's volatile by at most its binding. Any attraction in DFT's layers is left out, unless single atoms gather into islands. A gas with a calculated vapour pressure counts as volatile above 1e-4 Pa, a sharp switch that can itself start or stop the growth. Only this cycle's own layers lend their curves, so another cycle on this face may crowd the same fragment differently. A molecule that may lie on top of the layer takes almost no room, so one that evaporates slowly can pile up past a layer. A metal complex's saddle is raised as its reactants are, and any other by the mean of its two sides. There are no hydrogen bonds between unlike species, so NH3 and H2O are hindered too much. In 5678 of our rev-vdW-DF2 calculations of a fragment or a saddle in a layer of another, made after this rule was chosen, the mean rise was 0.52 eV, and 0.80 eV by this rule, whose mean error was 0.50 eV (77% of the rises' mean size). 40% of those layers were of O, CO, Cl or F, and 75% on pure metals. A full layer can jam, since a step's products need their whole size in it, which can give a false lack of growth. Growth can be very sensitive to those sizes: making one residue 7% smaller cut one cycle's a hundredfold, and giving fragments that differ only in H their own sizes, in place of one, moved some onsets by over 200 K, in several functionals alike. The model also assumes that H crowds only H, that bare metal atoms crowd only each other, that a co-reactant's own O, N, halogen, Si, B, Al or Zn species crowd only each other (but for O beside a halide or oxide precursor), and that all the rest crowd each other. In DFT's layers those groups do crowd each other. The assumption stands in for a real layer's defects and for reactions on top of it, so the groups' amounts can add up to more than a real face holds. One further run has a single group. Where a layer was calculated in two cells, and its lone fragment binds more strongly in the wider one than in the narrower, that gain is left out, as is any smaller repulsion."}, "checks_against_measurements": ["This model missed our pass mark against published processes (70% of each outcome right, and temperatures within 50 K, better than guessing their median and 75% in order). So did an earlier version, whose cases guided its changes. It ran at its own doses, on flat faces, and is fitted to no case, but wasn't built blind to any. Growth counted, self-limited or not, at any temperature that the paper tried, unless one foreign solid stayed favoured. The figures are rev-vdW-DF2's. Its new cases are too few for a pass. Of 6 processes that grew the metal, it grew it in 3, but all of those are just old cases with one more dose. In 6 that grew an oxide or a nitride, it grew no metal, but nothing else either. For 7 precursors, its temperatures of decomposition were a mean 219 K from the published ones (42% of the absolute temperature; +162 K with its sign), or 120 K (23%; +40 K) if their carbon can become graphite, against 85 K for guessing their median. Many of the published ones are only upper bounds, and one is disputed. On the old cases, which are no test of the changes, it grew the metal in 19 of the 24 that did (RPBE in 4, and rev-vdW-DF2 in 2 if every adsorbate crowds every other), and wrongly in 3 of the 11 that didn't. It was off by 78 K (16%; +58 K) in 18 lowest reported temperatures of growth, against 47 K for guessing, and by 267 K (50%; +255 K) in 8 of decomposition, or 126 K (24%; +37 K) with graphite, against 86 K. Temperatures outside 50 to 650 °C count as those ends, and without graphite 9 of the 15 precursors didn't decompose below 650 °C. Most of the processes that grew the metal burn the ligands of Ru, Rh or Ir, and none confirms the model's growth from a chloride, or of a silicide or an aluminide.", "The model also missed our pass mark on published processes for Co, Cu, Ni, Pt, W and four nitrides, with no silicide or aluminide among them. They were listed beforehand, but the model was then changed after runs on closely related cycles, and a few weren't calculated. In rev-vdW-DF2 it grew the metal in 13 of 15 that did (7 if every adsorbate crowds every other, and 4 in RPBE), though two of those were only a Cu precursor's own decomposition. The count stayed at 13 until more of nitrogen's steps were added, which made it 14, but that came after these results had been seen, so the gain is no test. It grew the metal in just 2 of 12 more that had been set aside as poorer tests. It grew a conducting nitride in 2 of 10 that did, and only from 450 °C. Of 28 that gave an oxide, another nitride or nothing, it wrongly grew the conductor in 11 (4 with that crowding), and nothing in 14. With O₂ or O₃ as the only co-reactant, all 12 processes of Co, Cu, Ni and W really gave oxides, but it gave the metal in 7. It was off by a mean 122 K (23% of the absolute temperature; +89 K with its sign) in 11 lowest reported temperatures of growth, most of all on the nitrides, against 79 K for guessing their median. In 11 temperatures of decomposition, many only bounds and none on Cu or Ni, it was off by 264 K (51%; +264 K), or 135 K (26%; +84 K) with graphite, against 66 K. Those figures count as 650 °C the 2 that didn't grow below that, and the 7 that didn't decompose (1 with graphite).", "Against the tabulated enthalpies of 26 whole reactions of 12 precursors (halides, carbonyls and RuO₄), for each molecule of precursor, the mean absolute error was 1.57 eV (47% of the mean size) in rev-vdW-DF2, 1.59 (47%) in r²SCAN+rVV10, 1.94 (57%) in optB88-vdW and 1.76 (52%) in RPBE. Every one was too far uphill in every method, so the methods' spread doesn't show this error. VASP repeated three of them in all but RPBE, and was a further 0.05 to 0.36 eV uphill (2% to 13% of the error). In rev-vdW-DF2, 93 differences between them of over 0.3 eV (5.1 on average) were 15% off, and 95% had the right sign. So rev-vdW-DF2 missed our pass mark (0.5 eV and 15%). For 3 that burn two precursors' ligands, the mean absolute error was 5.53 eV (8.9% of the mean size) in rev-vdW-DF2, 4.46 (7.1%) in r²SCAN+rVV10, 5.67 (9.1%) in optB88-vdW and 4.88 (7.8%) in RPBE. So rev-vdW-DF2 missed our pass mark (the same).", "Against 15 barriers of small molecules on Ru, Rh, Ir and NiAl, derived from measurements (three are those of functionals that match molecular beams, one of them RPBE), the mean absolute error was 0.41 eV (46% of the mean size) in rev-vdW-DF2, 0.50 (55%) in r²SCAN+rVV10, 0.35 (39%) in optB88-vdW and 0.16 (18%) in RPBE. On average rev-vdW-DF2 put the 7 from the gas 0.56 eV (77%) too low, the 5 splittings on the surface 0.29 eV (31%) too low and the 3 recombinations 0.28 eV (22%) too high. In rev-vdW-DF2, 29 differences between them of over 0.2 eV (0.87 on average) were 58% off, and 86% had the right sign. So rev-vdW-DF2 missed our pass mark (0.2 eV and 25%, with differences under 50% off and 85% right in sign). RPBE met it. Trends between faces are barely tested. No measured case had a halogen, a precursor or a large ligand, or was on Mo or a silicide.", "Against 9 binding energies of H, O and small molecules on Ru, Rh and Ir, derived from measurements, the mean absolute error was 0.33 eV (29% of the mean size) in rev-vdW-DF2, 0.49 (43%) in r²SCAN+rVV10, 0.33 (29%) in optB88-vdW and 0.29 (25%) in RPBE. In rev-vdW-DF2, all of them were too strong. RPBE's error is mostly that of NH₃ and two alkanes, which it binds too weakly or not at all. In rev-vdW-DF2, 7 differences between them of over 0.2 eV (0.61 on average) were 25% off, and 100% had the right sign. So rev-vdW-DF2 missed our pass mark (0.2 eV and 25%, with differences under 50% off and 85% right in sign). Trends between faces are barely tested. No measured case had a halogen, a precursor or a large ligand, or was on Mo or a compound."], "this_network": {"fragments": 96, "steps": {"with a saddle": 129, "with no saddle on their lowest proposed path": 3, "with an estimated top": 6, "dropped, since a fragment of theirs falls apart by itself": 2, "left out for want of a value": 1}, "layers": 14, "left_out": ["SiCl* + H* → HCl* + Si*"]}, "how_steps_are_given": "Each functional's list is the reaction energy and the barrier (electronic, in eV), and log10 of the rate constant per second at 200, 300 and 400 °C. All are for the bare face, and count from reactants that lie apart, so crowding changes them. A rate is the constant times each reactant's coverage, and a landing's is for one site at its dose's pressure. The bonds and the prefactor are rev-vdW-DF2's, and the prefactor goes with the electronic barrier at 300 °C. The lists of fastest steps rank only scissions, chosen transfers and desorption, and not additions or most other reverse steps, which may be faster.", "cycle": {"simulation": "rev-vdW-DF2's at 400 °C", "outcome": "no growth of TiSi2, with solid TiC favoured", "route": "A closed route for one unit of film, which doesn't run at any useful rate. It's pieced together from the commonest steps in any of that simulation's cycles, with a preference for taking up a co-reactant and for ordinary by-products.", "net": {"reaction": "Ti(CH3)2Cp2(g) + 2 SiHCl3(g) + 18 H2(g) → TiSi2(s) + 12 CH4(g) + 6 HCl(g)", "electronic energy, and free energy at 200, 300 and 400 °C with each gas at 1 bar, in eV": {"rev-vdW-DF2": [-8.7, -5.39, -5.2, -4.94], "r²SCAN+rVV10": [-9.7, -6.4, -6.2, -5.95], "optB88-vdW": [-7.98, -4.67, -4.48, -4.22], "RPBE": [-10.61, -7.31, -7.11, -6.86]}, "agreement": "The functionals agree on the sign at 300 °C, where they differ by up to 2.63 eV, or 46% of its mean size.", "by_other_methods": {"about": "Enthalpy at 298 K, partly from measurement. The gases and the solid's free atoms are in each method, in Gaussians, with rev-vdW-DF2's vibrations. The atoms condense by their elements' measured enthalpies of sublimation (CRC Handbook, 2000), and a compound forms from its elements in rev-vdW-DF2. It has no spin–orbit coupling, whose lowering of a heavy atom would put deposition further downhill. No rate or simulation uses it. Against the tabulated enthalpies of 12 reductions of gaseous halides and oxides by H₂, the mean absolute error was 0.46 eV (20% of the mean size) in ωB97M-V, 0.55 (23%) in ωB97M(2) and 0.35 (15%) in CCSD(T). So ωB97M-V missed our pass mark (0.5 eV and 15%). On the 26 reactions by which the slabs' methods were checked, the mean absolute error was 0.72 eV (21% of the mean size) in ωB97M-V, 0.85 (25%) in ωB97M(2) and 0.32 (9.4%) in CCSD(T). On the 3 that burn ligands, the mean absolute error was 1.68 eV (2.7% of the mean size) in ωB97M-V, 1.68 (2.7%) in ωB97M(2) and 0.32 (2.1%) in CCSD(T) (on the 1 that gave a value). No scored case had Rh or Ir.", "enthalpy_at_25_°C_eV": {"CCSD(T)": -7.33, "ωB97M-V": -7.97, "ωB97M(2)": -7.7}}}, "doses": [{"dose": "Ti(CH3)2Cp2", "sum": "TiSi2(s) + Ti(CH3)2Cp2(g) → 2 TiSi(s) + 2 cyclo[CCCHCHCH]* + 5 H2(g) + C2*", "steps": [{"step": "Ti(CH3)2Cp2(g) → Ti(CH3)2Cp2*", "rev-vdW-DF2": [-1.87, 0.0, 3.7, 3.7, 3.7], "r²SCAN+rVV10": [-1.99, 0.0, 3.7, 3.7, 3.7], "optB88-vdW": [-1.94, 0.0, 3.7, 3.7, 3.7], "RPBE": [-0.45, 0.0, 3.0, 2.3, 1.9]}, {"step": "Ti(CH3)2Cp2* → Ti(CH3)Cp2* + CH3*", "rev-vdW-DF2": [-1.23, 0.45, 9.3, 10.1, 10.6], "r²SCAN+rVV10": [-1.17, 0.33, 10.6, 11.2, 11.6], "optB88-vdW": [-1.11, 0.39, 10.0, 10.7, 11.1], "RPBE": [-0.49, 0.11, 13.0, 13.1, 13.1], "bonds_at_the_saddle": "Ti–C 3.60 Å", "log10_prefactor": 14.1}, {"step": "Ti(CH3)Cp2* → Ti(CH3)(Cp)* + (Cp)*", "rev-vdW-DF2": [-1.5, 0.17, 11.1, 11.5, 11.7], "r²SCAN+rVV10": [-1.54, 0.14, 11.5, 11.7, 11.9], "optB88-vdW": [-1.46, 0.15, 11.3, 11.6, 11.8], "RPBE": [-1.6, 0.08, 12.0, 12.2, 12.3], "bonds_at_the_saddle": "Ti–C 2.86 Å", "log10_prefactor": 12.9}, {"step": "Ti(CH3)(Cp)* → Ti(Cp)* + CH3*", "rev-vdW-DF2": [0.67, 1.04, 2.2, 4.1, 5.5], "r²SCAN+rVV10": [0.58, 1.16, 1.0, 3.1, 4.6], "optB88-vdW": [0.65, 1.04, 2.2, 4.1, 5.4], "RPBE": [0.54, 1.05, 2.1, 4.1, 5.4], "bonds_at_the_saddle": "Ti–C 3.96 Å", "log10_prefactor": 13.3}, {"step": "CH3* → CH2* + H*", "times": "2", "rev-vdW-DF2": [0.02, 0.8, 5.5, 6.7, 7.6], "r²SCAN+rVV10": [0.04, 0.84, 5.0, 6.3, 7.3], "optB88-vdW": [0.06, 0.83, 5.1, 6.4, 7.4], "RPBE": [0.19, 0.89, 4.5, 5.9, 6.9], "bonds_at_the_saddle": "C–H 1.67 Å", "log10_prefactor": 13.7}, {"step": "CH2* → CH* + H*", "times": "2", "rev-vdW-DF2": [0.16, 0.8, 5.6, 7.0, 7.9], "r²SCAN+rVV10": [0.13, 0.88, 4.8, 6.2, 7.3], "optB88-vdW": [0.1, 0.83, 5.3, 6.7, 7.6], "RPBE": [0.25, 0.82, 5.4, 6.7, 7.7], "bonds_at_the_saddle": "C–H 1.66 Å", "log10_prefactor": 13.9}, {"step": "CH* → C* + H*", "times": "2", "rev-vdW-DF2": [0.74, 1.53, -1.9, 0.7, 2.6], "r²SCAN+rVV10": [0.84, 1.72, -4.0, -1.0, 1.1], "optB88-vdW": [0.7, 1.61, -2.8, 0.0, 2.0], "RPBE": [0.85, 1.56, -2.3, 0.4, 2.3], "bonds_at_the_saddle": "C–H 1.71 Å", "log10_prefactor": 14.2}, {"step": "2 C* → C2*", "rev-vdW-DF2": [-0.7, 0.98, 2.5, 4.3, 5.5], "r²SCAN+rVV10": [-0.61, 1.2, 0.1, 2.3, 3.9], "optB88-vdW": [-0.44, 1.04, 1.8, 3.7, 5.0], "RPBE": [-0.84, 0.9, 3.3, 5.0, 6.1], "bonds_at_the_saddle": "C–C 2.20 Å", "log10_prefactor": 12.9}, {"step": "Ti(Cp)* → Ti(cyclo[CCHCHCHCH])* + H*", "rev-vdW-DF2": [0.33, 0.92, 4.3, 5.8, 6.8], "r²SCAN+rVV10": [1.05, 2.9, 4.7, 5.9], "optB88-vdW": [0.41, 0.97, 3.8, 5.4, 6.5], "RPBE": [0.66, 1.04, 3.1, 4.8, 6.0], "bonds_at_the_saddle": "C–H 1.71 Å", "log10_prefactor": 13.9}, {"step": "Ti(cyclo[CCHCHCHCH])* → Ti* + cyclo[CCHCHCHCH]*", "note": "Its top is the highest of several saddles.", "rev-vdW-DF2": [0.44, 1.86, -6.2, -2.8, -0.4], "r²SCAN+rVV10": [0.49, 1.84, -6.0, -2.6, -0.2], "optB88-vdW": [0.42, 1.77, -5.2, -2.0, 0.3], "RPBE": [0.55, 1.83, -5.9, -2.5, -0.1], "bonds_at_the_saddle": "Ti–C 3.77 Å", "log10_prefactor": 13.6}, {"step": "Ti* → Ti(s)", "reaction_energy_eV": {"rev-vdW-DF2": -0.28, "r²SCAN+rVV10": -0.21, "optB88-vdW": -0.27, "RPBE": -0.27}}, {"step": "Ti(Cp)* + (Cp)* → TiCp2*", "rev-vdW-DF2": [0.14, 0.88, 2.7, 4.3, 5.4], "r²SCAN+rVV10": [0.23, 1.07, 0.6, 2.6, 4.0], "optB88-vdW": [0.17, 0.86, 2.8, 4.5, 5.6], "RPBE": [0.41, 1.01, 1.3, 3.2, 4.5], "bonds_at_the_saddle": "Ti–C 3.44 Å", "log10_prefactor": 12.1}, {"step": "TiCp2* → Ti(cyclo[CCHCHCHCH])(Cp)* + H*", "rev-vdW-DF2": [0.03, 0.88, 4.8, 6.2, 7.2], "r²SCAN+rVV10": [0.04, 0.93, 4.3, 5.8, 6.8], "optB88-vdW": [0.02, 0.93, 4.3, 5.8, 6.8], "RPBE": [0.04, 0.94, 4.1, 5.6, 6.7], "bonds_at_the_saddle": "C–H 1.61 Å", "log10_prefactor": 13.9}, {"step": "Ti(cyclo[CCHCHCHCH])(Cp)* → Ti(Cp)* + cyclo[CCHCHCHCH]*", "rev-vdW-DF2": [-0.05, 0.58, 6.6, 7.7, 8.5], "r²SCAN+rVV10": [-0.15, 0.6, 6.4, 7.5, 8.3], "optB88-vdW": [-0.04, 0.63, 6.1, 7.3, 8.1], "RPBE": [-0.14, 0.48, 7.7, 8.6, 9.2], "bonds_at_the_saddle": "Ti–C 3.05 Å", "log10_prefactor": 12.8}, {"step": "cyclo[CCHCHCHCH]* → cyclo[CCCHCHCH]* + H*", "times": "2", "rev-vdW-DF2": [0.05, 0.95, 4.8, 6.3, 7.3], "r²SCAN+rVV10": [0.01, 0.94, 4.9, 6.4, 7.4], "optB88-vdW": [0.09, 1.03, 3.9, 5.5, 6.7], "RPBE": [0.23, 1.13, 2.9, 4.7, 6.0], "bonds_at_the_saddle": "C–H 1.44 Å", "log10_prefactor": 14.6}, {"step": "2 H* → H2*", "times": "5", "rev-vdW-DF2": [0.09, 0.53, 7.7, 8.7, 9.4], "r²SCAN+rVV10": [0.08, 8.0, 8.9, 9.5], "optB88-vdW": [0.07, 0.58, 7.2, 8.2, 9.0], "RPBE": [0.02, 0.5, 8.0, 8.9, 9.6], "bonds_at_the_saddle": "H–H 1.12 Å", "log10_prefactor": 13.3}, {"step": "H2* → H2(g)", "times": "5", "rev-vdW-DF2": [0.39, 0.39, 10.4, 10.9, 11.3], "r²SCAN+rVV10": [0.43, 0.43, 9.9, 10.5, 11.0], "optB88-vdW": [0.38, 0.38, 10.4, 11.0, 11.3], "RPBE": [0.17, 0.17, 12.7, 12.8, 12.9], "log10_prefactor": 14.3}, {"step": "TiSi2(s) → TiSi(s) + Si*", "reaction_energy_eV": {"r²SCAN+rVV10": -0.6, "optB88-vdW": -0.61, "RPBE": -0.53}}, {"step": "Ti(s) + Si* → TiSi(s)", "reaction_energy_eV": {"rev-vdW-DF2": -0.92, "r²SCAN+rVV10": -1.03, "optB88-vdW": -0.88, "RPBE": -0.88}}]}, {"dose": "SiHCl3", "sum": "2 TiSi(s) + 2 SiHCl3(g) + 2 cyclo[CCCHCHCH]* → 2 TiSi2(s) + H2(g) + 6 HCl(g) + 5 C2*", "steps": [{"step": "SiHCl3(g) → SiHCl3*", "times": "2", "rev-vdW-DF2": [-0.97, 0.0, 4.8, 4.8, 4.8], "r²SCAN+rVV10": [-1.0, 0.0, 4.8, 4.8, 4.8], "optB88-vdW": [-1.03, 0.0, 4.8, 4.8, 4.8], "RPBE": [-0.01, 0.0, 1.1, 1.3, 1.4]}, {"step": "cyclo[CCCHCHCH]* → CCHCHCHC*", "times": "2", "rev-vdW-DF2": [0.48, 1.59, -2.8, 0.1, 2.1], "r²SCAN+rVV10": [0.45, 1.65, -3.4, -0.4, 1.7], "optB88-vdW": [0.42, 1.56, -2.5, 0.3, 2.3], "RPBE": [0.53, 1.6, -2.9, 0.0, 2.0], "bonds_at_the_saddle": "C–C 2.03 Å", "log10_prefactor": 14.1}, {"step": "SiHCl3* → SiCl3* + H*", "times": "2", "note": "In DFT further bonds parted beyond its top.", "rev-vdW-DF2": [-1.33, 0.16, 12.4, 12.5, 12.6], "r²SCAN+rVV10": [-1.21, 0.27, 11.1, 11.5, 11.8], "optB88-vdW": [-1.24, 0.17, 12.2, 12.4, 12.5], "RPBE": [-1.06, 0.18, 12.1, 12.3, 12.4], "bonds_at_the_saddle": "Si–H 1.65 Å", "log10_prefactor": 13.9}, {"step": "CCHCHCHC* → CHCHCHC* + C*", "times": "2", "rev-vdW-DF2": [0.32, 1.74, -4.6, -1.5, 0.7], "r²SCAN+rVV10": [0.25, 1.85, -5.8, -2.4, -0.1], "optB88-vdW": [0.25, 1.71, -4.2, -1.2, 1.0], "RPBE": [0.42, 1.89, -6.2, -2.8, -0.4], "bonds_at_the_saddle": "C–C 2.35 Å", "log10_prefactor": 13.8}, {"step": "SiCl3* → SiCl2* + Cl*", "times": "2", "rev-vdW-DF2": [-1.16, 0.05, 12.2, 12.3, 12.4], "r²SCAN+rVV10": [-1.36, 0.1, 11.7, 11.9, 12.1], "optB88-vdW": [-1.16, 0.04, 12.3, 12.4, 12.5], "RPBE": [-1.16, 0.07, 12.0, 12.2, 12.3], "bonds_at_the_saddle": "Si–Cl 2.76 Å", "log10_prefactor": 12.8}, {"step": "CHCHCHC* → CCHCHC* + H*", "times": "2", "rev-vdW-DF2": [0.52, 1.0, 3.7, 5.4, 6.6], "r²SCAN+rVV10": [0.62, 1.13, 2.3, 4.2, 5.5], "optB88-vdW": [0.52, 1.06, 3.1, 4.9, 6.1], "RPBE": [0.6, 1.09, 2.7, 4.5, 5.8], "bonds_at_the_saddle": "C–H 1.61 Å", "log10_prefactor": 14.2}, {"step": "CCHCHC* → CHCHC* + C*", "times": "2", "rev-vdW-DF2": [0.52, 1.6, -3.3, -0.4, 1.6], "r²SCAN+rVV10": [0.39, 1.67, -4.0, -1.0, 1.1], "optB88-vdW": [0.39, 1.52, -2.5, 0.2, 2.2], "RPBE": [0.56, 1.71, -4.5, -1.4, 0.8], "bonds_at_the_saddle": "C–C 2.43 Å", "log10_prefactor": 13.6}, {"step": "SiCl2* → SiCl* + Cl*", "times": "2", "rev-vdW-DF2": [-0.21, 0.01, 12.2, 12.3, 12.3], "r²SCAN+rVV10": [-0.21, 0.02, 12.1, 12.2, 12.2], "optB88-vdW": [-0.27, 0.01, 12.3, 12.3, 12.4], "RPBE": [-0.42, 0.01, 12.3, 12.3, 12.3], "bonds_at_the_saddle": "Si–Cl 2.56 Å", "log10_prefactor": 12.4}, {"step": "CHCHC* → CCHC* + H*", "times": "2", "rev-vdW-DF2": [0.26, 0.92, 4.6, 6.1, 7.2], "r²SCAN+rVV10": [0.33, 1.04, 3.4, 5.1, 6.3], "optB88-vdW": [0.27, 0.98, 4.0, 5.6, 6.7], "RPBE": [0.34, 1.03, 3.5, 5.2, 6.4], "bonds_at_the_saddle": "C–H 1.66 Å", "log10_prefactor": 14.2}, {"step": "CCHC* → CHC* + C*", "times": "2", "rev-vdW-DF2": [0.67, 1.49, -1.9, 0.9, 2.8], "r²SCAN+rVV10": [0.6, 1.52, -2.1, 0.6, 2.6], "optB88-vdW": [0.59, 1.47, -1.6, 1.1, 2.9], "RPBE": [0.82, 1.59, -2.9, 0.0, 2.1], "bonds_at_the_saddle": "C–C 2.12 Å", "log10_prefactor": 14.0}, {"step": "SiCl* → Cl* + Si*", "times": "2", "rev-vdW-DF2": [-1.02, 0.01, 12.1, 12.1, 12.1], "r²SCAN+rVV10": [-0.97, 0.02, 12.0, 12.0, 12.0], "optB88-vdW": [-1.07, 0.01, 12.1, 12.1, 12.1], "RPBE": [-0.91, 0.02, 12.0, 12.0, 12.1], "bonds_at_the_saddle": "Si–Cl 2.11 Å", "log10_prefactor": 12.2}, {"step": "CHC* → C2* + H*", "times": "2", "rev-vdW-DF2": [0.15, 0.93, 4.2, 5.8, 6.9], "r²SCAN+rVV10": [0.16, 0.99, 3.6, 5.3, 6.5], "optB88-vdW": [0.17, 0.98, 3.7, 5.3, 6.5], "RPBE": [0.21, 1.0, 3.5, 5.2, 6.4], "bonds_at_the_saddle": "C–H 1.62 Å", "log10_prefactor": 14.0}, {"step": "TiSi(s) + Si* → TiSi2(s)", "times": "2", "reaction_energy_eV": {"r²SCAN+rVV10": 0.6, "optB88-vdW": 0.61, "RPBE": 0.53}}, {"step": "Cl* + H* → HCl(g)", "times": "6", "note": "No minimum was found for HCl*, whose pieces stand for it.", "rev-vdW-DF2": [2.25, 2.25, -8.7, -4.5, -1.7], "r²SCAN+rVV10": [2.33, 2.33, -9.5, -5.2, -2.3], "optB88-vdW": [2.33, 2.33, -9.5, -5.2, -2.2], "RPBE": [1.76, 1.76, -3.4, -0.2, 2.0], "log10_prefactor": 15.3}, {"step": "2 C* → C2*", "times": "3", "values": "as above"}, {"step": "2 H* → H2*", "values": "as above"}, {"step": "H2* → H2(g)", "values": "as above"}]}, {"dose": "H2", "sum": "24 H2(g) + 6 C2* → 12 CH4(g)", "steps": [{"step": "H2(g) → H2*", "times": "24", "rev-vdW-DF2": [-0.39, 0.0, 5.8, 5.7, 5.7], "r²SCAN+rVV10": [-0.43, 0.0, 5.8, 5.7, 5.7], "optB88-vdW": [-0.38, 0.0, 5.8, 5.7, 5.7], "RPBE": [-0.17, 0.0, 5.8, 5.7, 5.7]}, {"step": "H2* → 2 H*", "times": "24", "rev-vdW-DF2": [-0.09, 0.43, 8.0, 8.7, 9.1], "r²SCAN+rVV10": [-0.08, 0.42, 8.2, 8.8, 9.2], "optB88-vdW": [-0.07, 7.2, 8.0, 8.5], "RPBE": [-0.02, 0.48, 7.6, 8.3, 8.8], "bonds_at_the_saddle": "H–H 1.12 Å", "log10_prefactor": 12.5}, {"step": "C2* + H* → CHC*", "times": "6", "rev-vdW-DF2": [-0.15, 0.78, 5.1, 6.6, 7.6], "r²SCAN+rVV10": [-0.16, 0.83, 4.6, 6.1, 7.2], "optB88-vdW": [-0.17, 0.81, 4.7, 6.2, 7.3], "RPBE": [-0.21, 0.79, 5.0, 6.5, 7.5], "bonds_at_the_saddle": "C–H 1.62 Å", "log10_prefactor": 13.4}, {"step": "CHC* + H* → C2H2*", "times": "6", "rev-vdW-DF2": [-0.58, 0.75, 5.3, 6.7, 7.7], "r²SCAN+rVV10": [-0.66, 0.82, 4.6, 6.1, 7.2], "optB88-vdW": [-0.64, 0.77, 5.2, 6.6, 7.6], "RPBE": [-0.77, 0.75, 5.4, 6.8, 7.7], "bonds_at_the_saddle": "C–H 1.78 Å", "log10_prefactor": 13.3}, {"step": "C2H2* → 2 CH*", "times": "6", "rev-vdW-DF2": [-0.04, 1.14, 2.0, 4.0, 5.4], "r²SCAN+rVV10": [-0.25, 1.14, 2.0, 4.0, 5.4], "optB88-vdW": [-0.15, 1.13, 2.1, 4.0, 5.4], "RPBE": [0.13, 1.25, 0.9, 3.1, 4.6], "bonds_at_the_saddle": "C–C 2.20 Å", "log10_prefactor": 14.0}, {"step": "CH* + H* → CH2*", "times": "12", "rev-vdW-DF2": [-0.16, 0.63, 6.7, 7.8, 8.7], "r²SCAN+rVV10": [-0.13, 0.75, 5.5, 6.8, 7.8], "optB88-vdW": [-0.1, 0.73, 5.7, 7.0, 8.0], "RPBE": [-0.25, 0.57, 7.4, 8.4, 9.2], "bonds_at_the_saddle": "C–H 1.66 Å", "log10_prefactor": 13.4}, {"step": "CH2* + H* → CH3*", "times": "12", "rev-vdW-DF2": [-0.02, 0.78, 4.4, 5.9, 6.9], "r²SCAN+rVV10": [-0.04, 0.8, 4.1, 5.7, 6.7], "optB88-vdW": [-0.06, 0.77, 4.5, 5.9, 7.0], "RPBE": [-0.19, 0.7, 5.2, 6.6, 7.5], "bonds_at_the_saddle": "C–H 1.67 Å", "log10_prefactor": 12.7}, {"step": "CH3* + H* → CH4*", "times": "12", "rev-vdW-DF2": [-0.33, 0.63, 7.4, 8.5, 9.3], "r²SCAN+rVV10": [-0.35, 0.66, 7.1, 8.3, 9.1], "optB88-vdW": [-0.35, 0.63, 7.4, 8.5, 9.4], "RPBE": [0.54, 8.4, 9.3, 10.0], "bonds_at_the_saddle": "C–H 1.75 Å", "log10_prefactor": 14.1}, {"step": "CH4* → CH4(g)", "times": "12", "rev-vdW-DF2": [0.44, 0.44, 9.9, 10.6, 11.0], "r²SCAN+rVV10": [9.2, 10.0, 10.5], "optB88-vdW": [0.46, 0.46, 9.8, 10.4, 10.9], "RPBE": [0.04, 0.04, 13.0, 13.1, 13.1], "log10_prefactor": 14.5}]}]}, "competing_reactions": {"fastest_steps_of_each_reactant_and_ligand": {"Ti(CH3)2Cp2*": [{"step": "Ti(CH3)2Cp2* → Ti(CH3)Cp2* + CH3*", "values": "as above"}, {"step": "Ti(CH3)2Cp2* + H* → Ti(CH3)2(Cp)* + CpH*", "note": "Its top isn't a converged saddle, but is held where a learned potential's was.", "rev-vdW-DF2": [-1.42, 6.8, 7.7, 8.3], "r²SCAN+rVV10": [-1.38, 0.47, 7.1, 8.0, 8.6], "optB88-vdW": [-1.24, 6.7, 7.6, 8.3], "RPBE": [-0.69, 6.7, 7.6, 8.3], "log10_prefactor": 12.1}, {"step": "Ti(CH3)2Cp2* → Ti(CH2)(CH3)Cp2* + H*", "rev-vdW-DF2": [-0.13, 0.77, 5.5, 6.7, 7.5], "r²SCAN+rVV10": [0.02, 0.83, 4.9, 6.2, 7.1], "optB88-vdW": [0.08, 0.81, 5.1, 6.4, 7.3], "RPBE": [1.11, 1.11, 1.7, 3.3, 4.5], "bonds_at_the_saddle": "C–H 1.80 Å", "log10_prefactor": 13.5}, {"step": "Ti(CH3)2Cp2* → Ti(CH3)2Cp2(g)", "rev-vdW-DF2": [1.87, 1.87, -1.4, 2.0, 4.3], "r²SCAN+rVV10": [1.99, 1.99, -2.7, 0.9, 3.4], "optB88-vdW": [1.94, 1.94, -2.2, 1.3, 3.7], "RPBE": [0.45, 0.45, 13.0, 13.1, 13.1], "log10_prefactor": 18.4}], "SiHCl3*": [{"step": "SiHCl3* → SiCl3* + H*", "values": "as above"}, {"step": "SiHCl3* → SiHCl2* + Cl*", "rev-vdW-DF2": [-2.17, 0.18, 11.0, 11.3, 11.6], "r²SCAN+rVV10": [-2.09, 0.22, 10.6, 11.0, 11.3], "optB88-vdW": [-2.15, 0.2, 10.8, 11.1, 11.4], "RPBE": [-1.89, 0.23, 10.4, 10.8, 11.1], "bonds_at_the_saddle": "Cl–Si 2.17 Å", "log10_prefactor": 12.9}, {"step": "SiHCl3* → SiHCl3(g)", "rev-vdW-DF2": [0.97, 0.97, 6.6, 8.2, 9.3], "r²SCAN+rVV10": [1.0, 1.0, 6.3, 7.9, 9.1], "optB88-vdW": [1.03, 1.03, 5.9, 7.7, 8.9], "RPBE": [0.01, 0.01, 13.0, 13.1, 13.1], "log10_prefactor": 16.7}], "H2*": [{"step": "H2* → H2(g)", "values": "as above"}, {"step": "H2* → 2 H*", "values": "as above"}], "CH3*": [{"step": "CH3* → CH2* + H*", "values": "as above"}, {"step": "CH3* → CH3(g)", "rev-vdW-DF2": [2.33, 2.33, -7.0, -2.9, -0.1], "r²SCAN+rVV10": [2.25, 2.25, -6.2, -2.2, 0.5], "optB88-vdW": [2.3, 2.3, -6.7, -2.7, 0.2], "RPBE": [1.8, 1.8, -1.4, 1.7, 3.9], "log10_prefactor": 17.5}], "(Cp)*": [{"step": "(Cp)* → cyclo[CCHCHCHCH]* + H*", "rev-vdW-DF2": [0.13, 1.44, -1.1, 1.3, 2.9], "r²SCAN+rVV10": [0.13, 1.53, -2.1, 0.5, 2.3], "optB88-vdW": [0.15, 1.53, -2.1, 0.5, 2.3], "RPBE": [0.32, 1.64, -3.3, -0.5, 1.4], "bonds_at_the_saddle": "C–H 1.67 Å", "log10_prefactor": 13.9}]}, "the_precursor_alone": {"about": "One dose and purge of the precursor on the clean face at 400 °C, in rev-vdW-DF2's simulation.", "gases_given_off_less_taken_up_per_nm2": {"H2(g)": 7.7, "Ti(CH3)2Cp2(g)": -1.3, "CH4(g)": 0.016}, "left_on_each_nm2": {"Si*": 3.4, "C2*": 3.0, "cyclo[CCCHCHCH]*": 1.3, "CCHC*": 0.52, "CCHCHC*": 0.26, "Ti(cyclo[CCHCHCHCH])*": 0.064}, "one_of_its_routes": "TiSi2(s) + Ti(CH3)2Cp2(g) → 2 TiSi(s) + 2 cyclo[CCCHCHCH]* + 5 H2(g) + C2*", "steps": [{"step": "Ti(CH3)2Cp2(g) → Ti(CH3)2Cp2*", "values": "as above"}, {"step": "Ti(CH3)2Cp2* → Ti(CH3)Cp2* + CH3*", "values": "as above"}, {"step": "Ti(CH3)Cp2* → Ti(CH3)(Cp)* + (Cp)*", "values": "as above"}, {"step": "Ti(CH3)(Cp)* → Ti(Cp)* + CH3*", "values": "as above"}, {"step": "CH3* → CH2* + H*", "times": "2", "values": "as above"}, {"step": "CH2* → CH* + H*", "times": "2", "values": "as above"}, {"step": "CH* → C* + H*", "times": "2", "values": "as above"}, {"step": "2 C* → C2*", "values": "as above"}, {"step": "Ti(Cp)* → Ti(cyclo[CCHCHCHCH])* + H*", "values": "as above"}, {"step": "Ti(cyclo[CCHCHCHCH])* → Ti* + cyclo[CCHCHCHCH]*", "values": "as above"}, {"step": "Ti* → Ti(s)", "values": "as above"}, {"step": "Ti(Cp)* + (Cp)* → TiCp2*", "values": "as above"}, {"step": "TiCp2* → Ti(cyclo[CCHCHCHCH])(Cp)* + H*", "values": "as above"}, {"step": "Ti(cyclo[CCHCHCHCH])(Cp)* → Ti(Cp)* + cyclo[CCHCHCHCH]*", "values": "as above"}, {"step": "cyclo[CCHCHCHCH]* → cyclo[CCCHCHCH]* + H*", "times": "2", "values": "as above"}, {"step": "2 H* → H2*", "times": "5", "values": "as above"}, {"step": "H2* → H2(g)", "times": "5", "values": "as above"}, {"step": "TiSi2(s) → TiSi(s) + Si*", "times": "2", "values": "as above"}, {"step": "1/2 Ti(s) + Si* → 1/2 TiSi2(s)", "times": "2", "reaction_energy_eV": {"rev-vdW-DF2": -0.21, "r²SCAN+rVV10": -0.22, "optB88-vdW": -0.13, "RPBE": -0.18}}]}, "by_thermodynamics": {"about": "Each reactant's most favourable overall reaction by itself or with the film, whatever its rate, among the calculated solids and this network's gases, by rev-vdW-DF2's free energy at 300 °C.", "Ti(CH3)2Cp2": {"reaction": "11/3 TiSi2(s) + Ti(CH3)2Cp2(g) → 22/3 SiC(s) + 14/3 TiC(s) + 8 H2(g)", "electronic energy, and free energy at 200, 300 and 400 °C with each gas at 1 bar, in eV": {"rev-vdW-DF2": [-6.19, -11.1, -11.76, -12.43], "r²SCAN+rVV10": [-6.89, -11.8, -12.46, -13.13], "optB88-vdW": [-7.34, -12.25, -12.91, -13.58], "RPBE": [-2.27, -7.18, -7.84, -8.51]}, "agreement": "The functionals agree on the sign at 300 °C, where they differ by up to 5.07 eV, or 45% of its mean size."}, "SiHCl3": {"reaction": "3/4 TiSi2(s) + SiHCl3(g) → 5/2 Si(s) + 3/4 TiCl4(g) + 1/2 H2(g)", "electronic energy, and free energy at 200, 300 and 400 °C with each gas at 1 bar, in eV": {"rev-vdW-DF2": [-0.21, -0.34, -0.36, -0.38], "r²SCAN+rVV10": [-0.17, -0.3, -0.32, -0.34], "optB88-vdW": [-0.52, -0.65, -0.67, -0.7], "RPBE": [-0.19, -0.32, -0.34, -0.36]}, "agreement": "The functionals agree on the sign at 300 °C, where they differ by up to 0.35 eV, or 83% of its mean size."}, "H2": "none"}, "decomposition_in_the_gas": {"method": "Single points in Gaussian bases in our DFT code, on PBE0-D3(BJ) structures, for the single steps that a search with the learned potential OrbMol-v2 found likeliest. Saddles have transition-state theory's rates, and bonds that break without one a ceiling, from rejoining at every collision. The rates are for 10 Pa of the vapour in 100 Pa of N2, and are forward ones alone, so less is lost where the products rejoin. Surfaces, chains and routes of several steps aren't counted, and can be far faster. Against 5 measured rates of silanes' and aluminium alkyls' eliminations at high pressure, the rates were off by a mean factor of 18.1 in ωB97M-V, 19.8 in PBE0-D3(BJ) and 86.0 in r²SCAN-D4. As free-energy barriers, in ωB97M-V, 8 differences between them of over 0.2 eV (0.68 on average) were 29% off, and 100% had the right sign. So ωB97M-V missed our pass mark (tenfold, with differences under 50% off and 85% right in sign). No transition metal's rate was checked, nor the slowing at low pressure. These rates aren't in the simulation.", "Ti(CH3)2Cp2": {"fastest_at_400_°C": "Ti(CH3)2Cp2 → Ti(CH3)Cp2 + CH3", "log10 of a ceiling on the calculated channels' forward rate per second at 200, 300 and 400 °C": {"ωB97M-V": [1.0, 4.1, 6.0], "PBE0-D3(BJ)": [1.0, 4.1, 6.0], "r²SCAN-D4": [0.5, 3.6, 5.8], "ωB97M(2)": [-0.6, 2.1, 4.5], "CCSD(T)": [-0.4, 2.2, 4.4]}}, "SiHCl3": {"fastest_at_400_°C": "SiHCl3 → SiCl2 + HCl", "log10 of the calculated channels' forward rate per second at 200, 300 and 400 °C": {"ωB97M-V": [-18.0, -12.5, -8.6], "PBE0-D3(BJ)": [-16.2, -11.0, -7.4], "r²SCAN-D4": [-15.6, -10.5, -7.0], "ωB97M(2)": [-18.8, -13.1, -9.2], "CCSD(T)": [-18.4, -12.8, -8.9]}}, "H2": {"fastest_at_400_°C": "H2 → 2 H", "log10 of a ceiling on the calculated channels' forward rate per second at 200, 300 and 400 °C": {"ωB97M-V": [-39.8, -31.6, -25.8], "PBE0-D3(BJ)": [-38.0, -30.1, -24.5], "r²SCAN-D4": [-39.4, -31.3, -25.6], "ωB97M(2)": [-39.8, -31.6, -25.8], "CCSD(T)": [-40.2, -31.9, -26.1]}}}}, "simulated_growth": {"about": "Simulated every 25 °C. Growth is the metal's atoms a nm² in the last cycle, and counts from 0.15. It's unlimited, as in chemical vapour deposition, if it's over 30 or if a dose of the precursor by itself still deposits over a quarter as much after 200 to 1,900 s of it, on the shared steps, which lack any traps or routes that this cycle's add. That deposit may then still be changing, by tenfold or more. What one reactant deposits otherwise is named at about that share, and etching is a net loss of the metal. Such rates assume an endless supply of gas. Self-limited growth needn't be saturated, since the cycle may clear the residues that stop a reactant by itself. A window is where growth is self-limited, the metal's share of the deposit is within 9 at.% of the film's, the precursor doesn't go on depositing with its residues, and no foreign solid is named. One is named only if it's favoured at the end of every dose (in unlimited growth, of the precursor's), among the elements and the incomplete set of compounds, nearly all binary, that were calculated. The face also has to hold over one atom a nm² of each of its foreign elements, even if only in whole ligands, so a solid may be favoured within a window too. Of several, the one that gains most for each of its atoms is named, though another may be more stable. Where the cycles swing, and no solid passes that test in all of them, one that passes it in over half of them is named. All four functionals put every checked deposition from a halide, a carbonyl or RuO4 too far uphill, by about half of its enthalpy's mean size, so a lack of growth, or etching, may be false even where they agree.", "doubt": "The precursor's carbon has no sink in the model's main runs, so any that stays shuts the face, and limits the growth by assumption. A lack of deposition by the precursor alone, or a window's upper end, is therefore no sign that it's stable. In the other limit, if its carbon can also become graphite with no barrier, which may be too easy, the precursor alone first goes on depositing at 375 °C in rev-vdW-DF2. Only bare C atoms and chains become graphite, so any other fragments can jam the face, and delay that by over 100 K. At 375 °C in rev-vdW-DF2; 350 to 375 °C in optB88-vdW the cycles don't settle, but swing, and their mean is given. Such swings need the model's uniform layer, and may not be real. Up to 400 °C the film is etched as TiCl4 in only some functionals (350 °C in rev-vdW-DF2; 300 to 400 °C in optB88-vdW), so that may be their error.", "rev-vdW-DF2": {"outcomes": {"50 to 125 °C": "no growth of TiSi2, with solid C favoured", "150 to 300 °C": "no growth of TiSi2, with solid SiC favoured", "325 °C": "no growth of TiSi2, with solid C favoured", "350 °C": "etching, with solid TiC favoured", "375 to 400 °C": "no growth of TiSi2, with solid TiC favoured", "425 to 450 °C": "etching, with solid TiC favoured", "475 to 650 °C": "etching, with solid C favoured; a dose converts or removes nearly all of the main solid within reach, so the amounts may depend on that assumed depth"}, "°C": [100, 150, 200, 250, 300, 350, 400], "Ti in a cycle": [0, 0, 0, 0, 0.015, -0.22, 0.032], "Si in a cycle": [0.02, 0, 0, 0, 0.029, -0.44, 0.058], "Ti from the precursor alone, with no sink for its carbon": [0, 0, 0, 0, 0.013, 0, 0], "Ti from the precursor alone, if its residues can form solids, and its carbon graphite, with no barrier": [0, 0, 0, 0, 0.013, 0.057, 0.48], "still_changing_in_the_last_cycle": "75 and 150 °C", "where_the_layer_swings_from_cycle_to_cycle_so_that_the_last_ones'_mean_is_given": "375 °C", "C left in broken ligands by its first dose": [12, 19, 20, 18, 18, 17, 16], "at_400_°C_where_the_cycles_give_no_growth": {"left_on_each_nm2": {"Si*": 4.9, "TiCl3*": 0.6, "cyclo[CCCHCHCH]*": 0.36, "TiCl2*": 0.26}, "most_limiting_step": "Cl* + H* → HCl(g), in the dose and purge of SiHCl3. Its barrier on the bare face is 2.25 eV. Made ten times faster both ways, it raises the growth a few cycles later from 0.032 to 1.1, the most of 38 tried that pile up no residue. Over the last 20 of 200 more cycles the mean growth is 1.1 with that haste, and 0.032 without."}}, "r²SCAN+rVV10": {"outcomes": {"50 to 75 °C": "no growth of TiSi2, with solid SiC favoured", "100 to 150 °C": "no growth of TiSi2, with solid C favoured", "175 to 350 °C": "no growth of TiSi2, with solid SiC favoured", "375 to 425 °C": "self-limited growth, with solid SiC favoured", "450 to 525 °C": "self-limited growth", "550 °C": "no growth of TiSi2", "575 to 600 °C": "etching", "625 to 650 °C": "etching; a dose converts or removes nearly all of the main solid within reach, so the amounts may depend on that assumed depth"}, "°C": [100, 150, 200, 250, 300, 350, 400], "Ti in a cycle": [0, 0, 0, 0, 0.01, 0.07, 0.56], "Si in a cycle": [0, 0.012, 0, 0, 0.021, 0.14, 1.1], "Ti from the precursor alone, with no sink for its carbon": [0, 0, 0, 0, 0.022, 0, 0], "Ti from the precursor alone, if its residues can form solids, and its carbon graphite, with no barrier": [0, 0, 0, 0, 0.021, 0, 0.16], "still_changing_in_the_last_cycle": "75 to 100 and 200 °C", "C left in broken ligands by its first dose": [14, 16, 20, 22, 25, 20, 18], "at_350_°C_where_the_cycles_give_no_growth": {"left_on_each_nm2": {"Si*": 13, "cyclo[CCCHCHCH]*": 2.4, "SiCH3*": 0.34, "CCHCHC*": 0.3}, "most_limiting_step": "CCHCHCHC* → CHCHCHC* + C*, in the dose and purge of SiHCl3. Its barrier on the bare face is 1.85 eV. Made ten times faster both ways, it raises the growth a few cycles later from 0.07 to 0.27, the most of 37 tried that pile up no residue. Over the last 20 of 200 more cycles the mean growth is 0.27 with that haste, and 0.07 without."}}, "optB88-vdW": {"outcomes": {"50 °C": "no growth of TiSi2, with solid SiC favoured", "75 to 175 °C": "no growth of TiSi2, with solid C favoured", "200 to 275 °C": "no growth of TiSi2, with solid SiC favoured", "300 to 375 °C": "etching, with solid TiC favoured", "400 °C": "etching, with solid TiC favoured; a dose converts or removes nearly all of the main solid within reach, so the amounts may depend on that assumed depth", "425 to 650 °C": "etching, with solid C favoured; a dose converts or removes nearly all of the main solid within reach, so the amounts may depend on that assumed depth"}, "°C": [100, 150, 200, 250, 300, 350, 400], "Ti in a cycle": [0, 0, 0, 0, -0.18, -0.94, -4.8], "Si in a cycle": [-0.011, 0.011, 0, 0.0071, -0.37, -1.9, -9.6], "Ti from the precursor alone, with no sink for its carbon": [0, 0, 0, 0, 0.017, 0, 0], "Ti from the precursor alone, if its residues can form solids, and its carbon graphite, with no barrier": [0, 0, 0, 0, 0.018, 0.19, 0.94], "still_changing_in_the_last_cycle": "175 and 250 to 275 °C", "where_the_film_loses_almost_only_Si,_which_can't_last": "100 °C", "where_the_layer_swings_from_cycle_to_cycle_so_that_the_last_ones'_mean_is_given": "350 to 375 °C", "C left in broken ligands by its first dose": [14, 19, 20, 21, 20, 19, 18], "at_275_°C_where_the_cycles_give_no_growth": {"left_on_each_nm2": {"Si*": 3.7, "SiCl2*": 2.5, "cyclo[CCCHCHCH]*": 1.9, "Cl*": 0.52}, "most_limiting_step": "None was confirmed. Making Ti(cyclo[CCHCHCHCH])* → Ti* + cyclo[CCHCHCHCH]* ten times faster both ways raises the growth a few cycles later from 0.01 to 0.019, the most of 36 tried that pile up no residue, but that gain fades. Over the last 20 of 200 more cycles the mean growth is 0.017 with that haste, and 0.011 without. No other step was followed so long."}}, "RPBE": {"outcomes": {"50 to 75 °C": "no growth of TiSi2, with solid SiC favoured", "100 °C": "no growth of TiSi2, with solid TiC favoured", "125 to 475 °C": "no growth of TiSi2, with solid SiC favoured", "500 °C": "self-limited growth, with solid SiC favoured", "525 to 575 °C": "self-limited growth", "600 to 650 °C": "no growth of TiSi2"}, "°C": [100, 150, 200, 250, 300, 350, 400], "Ti in a cycle": [0, 0, 0, 0, 0, 0, 0], "Si in a cycle": [0.0076, 0, 0, 0, 0.0064, -0.0053, 0], "Ti from the precursor alone, with no sink for its carbon": [0, 0, 0, 0, 0.01, 0, 0], "Ti from the precursor alone, if its residues can form solids, and its carbon graphite, with no barrier": [0, 0, 0, 0, 0.012, 0, 0], "still_changing_in_the_last_cycle": "150 °C", "C left in broken ligands by its first dose": [4.7, 9.8, 8.1, 9.2, 9.8, 9.8, 9.1], "at_400_°C_where_the_cycles_give_no_growth": {"left_on_each_nm2": {"Si*": 9.4, "cyclo[CCCHCHCH]*": 1.7}, "most_limiting_step": "CCHCHCHC* → CHCHCHC* + C*, in the dose and purge of SiHCl3. Its barrier on the bare face is 1.89 eV. Made ten times faster both ways, it raises the growth a few cycles later from -0.0019 to 0.054, the most of 38 tried that pile up no residue. Over the last 20 of 200 more cycles the mean growth is 0.044 with that haste, and -0.0015 without."}}, "rev-vdW-DF2, if every adsorbate crowds every other": {"50 to 75 °C": "no growth of TiSi2, with solid TiC favoured", "100 to 125 °C": "no growth of TiSi2, with solid C favoured", "150 °C": "no growth of TiSi2, with solid TiC favoured", "175 to 350 °C": "no growth of TiSi2, with solid SiC favoured", "375 to 400 °C": "no growth of TiSi2", "425 to 475 °C": "no growth of TiSi2, with solid C favoured", "500 °C": "self-limited growth, with solid C favoured", "525 to 600 °C": "self-limited growth, with solid TiC favoured", "625 to 650 °C": "self-limited growth"}, "rev-vdW-DF2, if a metal atom can join or leave the film with one halogen, as at a kink": {"50 to 125 °C": "no growth of TiSi2, with solid C favoured", "150 to 300 °C": "no growth of TiSi2, with solid SiC favoured", "325 to 350 °C": "etching, with solid C favoured", "375 °C": "etching, with solid SiC favoured", "400 °C": "etching, with solid TiC favoured", "425 °C": "etching, with solid SiC favoured; a dose converts or removes nearly all of the main solid within reach, so the amounts may depend on that assumed depth", "450 to 650 °C": "etching, with solid C favoured; a dose converts or removes nearly all of the main solid within reach, so the amounts may depend on that assumed depth"}}, "one_simulated_cycle": {"about": "Cycle 6 of rev-vdW-DF2's simulation at 400 °C, on each nm². Only the largest amounts are given.", "doses": [{"dose": "Ti(CH3)2Cp2", "gases_given_off_less_taken_up": {"H2(g)": 7.0, "Ti(CH3)2Cp2(g)": -1.1, "CH4(g)": 0.0076}, "left_after_its_purge": {"Si*": 4.3, "C2*": 3.0, "cyclo[CCCHCHCH]*": 1.3, "TiCl3*": 0.59, "TiCl2*": 0.28}, "change_in_solids": {"TiSi(s)": 1.6, "TiSi2(s)": -0.55}}, {"dose": "SiHCl3", "gases_given_off_less_taken_up": {"SiHCl3(g)": -86, "SiCl2(g)": 86, "HCl(g)": 78, "H2(g)": 6.2, "TiCl4(g)": 1.1}, "left_after_its_purge": {"C2*": 6.2, "Si*": 2.1, "SiCl2*": 1.8, "Cl*": 0.83, "TiCl3*": 0.72, "CCHC*": 0.43}, "change_in_solids": {"TiSi(s)": -2.1, "TiSi2(s)": 1.4, "Ti5Si4(s)": -0.033}}, {"dose": "H2", "gases_given_off_less_taken_up": {"H2(g)": -28, "CH4(g)": 12, "HCl(g)": 4.2, "C2H4(g)": 0.39, "C2H2(g)": 0.23}, "left_after_its_purge": {"Si*": 4.9, "TiCl3*": 0.6, "cyclo[CCCHCHCH]*": 0.36, "TiCl2*": 0.26, "Cl*": 0.053}, "change_in_solids": {"TiSi2(s)": -0.81, "TiSi(s)": 0.56, "Ti5Si4(s)": 0.023}}]}, "simulated_window_up_to_400_°C": {"rev-vdW-DF2": "none", "r²SCAN+rVV10": "none", "optB88-vdW": "none", "RPBE": "none", "agreement": "No functional has one.", "rev-vdW-DF2, if every adsorbate crowds every other": "none", "rev-vdW-DF2, if the steps whose tops weren't found have no barrier": "none", "rev-vdW-DF2, if a metal atom can join or leave the film with one halogen, as at a kink": "none", "self-limited growth, without the window's other conditions": {"rev-vdW-DF2": "none", "r²SCAN+rVV10": "375 to 400 °C", "optB88-vdW": "none", "RPBE": "none"}}}